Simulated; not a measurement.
{"formula": "Ga0.489In0.511Sb", "space_group": "F-43m", "property": "random alloy", "of": {"alloy": "Ga1-xInxSb", "x": 0.511}, "method": {"name": "r²SCAN+rVV10 on a special quasirandom cell of 90 atoms, at 0 K and without the entropy of mixing; the gap is HSE06's without spin–orbit coupling, self-consistent on one k-point, plus what a dense mesh adds in the end members, and with degenerate band edges averaged", "program": "The DFT code, and icet 4.0 for the arrangement", "known_error": "In our tests on 14 alloys of tetrahedral semiconductors, the gap (with spin–orbit coupling, where that was calculated) was on average 0.2 eV narrower than the measured one (mostly at low temperature); outside the nitrides the bowing was on average 0.1 eV off, and usually too small; and six alloys' interaction parameters lay on average 0.03 eV from those fitted to phase diagrams, usually above."}, "notes": ["The gap with spin–orbit coupling is HSE06's, less the 0.22 eV that the coupling takes from the end members' gaps in r²SCAN+rVV10, in proportion.", "The distances are means over each shared site's 4 nearest atoms.", "The formation energy is relative to α-Ga, fcc In and rhombohedral Sb.", "Our list of phases has no other structure of this formula, so none was compared."], "values": {"band_gap_eV": 0.5, "band_gap_with_spin_orbit_eV": 0.28, "gap_type": "direct", "valence_top_at": "Γ", "conduction_bottom_at": "Γ", "bowing_at_this_x_eV": 0.46, "end_members_gaps_in_this_structure_eV": {"GaSb": 0.87, "InSb": 0.37}, "mixing_energy_meV_per_atom": 13.5, "interaction_parameter_eV_per_shared_site": 0.108, "formation_energy_eV_per_atom": -0.19, "density_g_per_cm3": 5.65, "volume_Å3_per_atom": 31.51, "volume_above_vegards_law_percent": 0.0, "mean_nearest_neighbour_distances_Å": {"Ga–Sb": 2.67, "In–Sb": 2.81}}, "structure": {"cell": {"a": 6.317}, "sites": [[{"Ga": 0.489, "In": 0.511}, "4a", 0, 0, 0], ["Sb", "4c", 0.25, 0.25, 0.25]], "relaxed_in": "r²SCAN+rVV10", "starting_structure": "one between the relaxed GaSb and InSb, both begun in the structure of GaSb, which is a calculated one from the Materials Project"}, "ground_state": {"method": "r²SCAN+rVV10", "program": "dft", "energy_above_hull_meV_per_atom": 13}, "notes_on_the_results": {"notes": ["The structure is the supercell's average, in GaSb's symmetry, and the atoms lie up to 0.23 Å from its sites. A learned potential took the relaxation's first steps, and DFT finished it."]}, "run_times": {"this_property": ["r²SCAN+rVV10 single point, 9 runs (2 atoms): from 2 s (6×6×6 k-mesh) to 9 s (360 k-points) on 4 vCPUs, summing to 43 s.", "r²SCAN+rVV10 relaxation, 2 runs (2 atoms, 4 steps): 8 s (7×7×7 k-mesh) and 13 s (11×11×11 k-mesh) on 4 vCPUs.", "r²SCAN+rVV10 relaxation (90 atoms, 2×2×2 k-mesh, 4 steps): 19 min on 16 vCPUs (AMD EPYC).", "r²SCAN+rVV10 single point with band energies, 7 runs (2 atoms): from 2 s (7×7×7 k-mesh, bands at 2 k-points) to 14 s (7×7×7 k-mesh, bands at 83 k-points) on 4 vCPUs, summing to 34 s.", "r²SCAN+rVV10 single point with band energies (90 atoms, 1 k-point, bands at 5 k-points): 6.9 min on 16 vCPUs (AMD EPYC).", "r²SCAN+rVV10+SOC single point with band energies, 4 runs (2 atoms): from 7 s (6×6×6 k-mesh, bands at 8 k-points) to 12 s (45 k-points, bands at 4 k-points) on 4 vCPUs, summing to 40 s.", "The learned potential PET-MAD, first guess at the structure, which DFT may not use (2 atoms): 13 s on 4 vCPUs (AMD EPYC).", "The learned potential PET-MAD, relaxations of the shaken end members, with the choice of their supercell (90 atoms): 48 s on 4 vCPUs (AMD EPYC).", "HSE06 single point with band energies, 4 runs (2 atoms, bands at 4 k-points): from 10 s (6×6×6 k-mesh) to 22 s (7×7×7 k-mesh) on 16 vCPUs (AMD EPYC), summing to 58 s.", "icet and the learned potential PET-MAD, search for a special quasirandom structure, and its relaxation to start DFT from (90 atoms): 43 s on 4 vCPUs (AMD EPYC).", "HSE06 single point with unfolded bands (90 atoms, 1 k-point, bands at 2 k-points): 81 min on 32 vCPUs (Intel Xeon).", "Together these used 50 vCPU-hours.", "Of these, the runs added for a random alloy's supercell used 50 vCPU-hours.", "Its runs, timed or not, include those on its pure end members."]}}